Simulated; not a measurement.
{"formula": "Ba5Au3", "space_group": "C2/m", "property": "plasma frequency and Fermi velocity", "method": {"name": "r²SCAN", "program": "The DFT code and BoltzTraP2 26.3.1", "known_error": "In our tests on 28 metals, its plasma frequencies missed the measured ones by 13% in the median and were mostly too high, most of all in the magnets Fe and FeSn, at 1.7 and 2.6 times the measured."}, "notes": ["BoltzTraP2 interpolated the bands from 5518 irreducible k-points. The sums over the Fermi surface are at 300 K, without spin–orbit coupling. The plasma frequency is Drude's, unscreened. All electrons are taken to have one mean free path λ, which isn't calculated. Correlations that make electrons heavier are left out."], "structure": {"cell": {"a": 7.789, "b": 18.636, "c": 8.87, "beta": 102.81}, "sites": [["Ba", "4i", 0.2455, 0, 0.4765], ["Ba", "8j", 0.1901, 0.3048, 0.6986], ["Ba", "8j", 0.2327, 0.1076, 0.8842], ["Au", "4g", 0, 0.2476, 0], ["Au", "4h", 0, 0.1523, 0.5], ["Au", "4i", 0.4456, 0, 0.1917]], "relaxed_in": "r²SCAN", "starting_structure": "a calculated one from the Alexandria database"}, "values": {"plasma_frequency_eV": 1.73, "rms_fermi_velocity_1e5_m_per_s": 2.26, "resistivity_times_mean_free_path_1e-16_ohm_m2": 40.5, "lowest_plasma_frequency_eV": 1.56, "highest_plasma_frequency_eV": 2.0, "resistivity_times_mean_free_path_along_best_axis_1e-16_ohm_m2": 32.1, "resistivity_times_mean_free_path_along_worst_axis_1e-16_ohm_m2": 47.8}, "ground_state": {"method": "r²SCAN", "program": "dft", "energy_above_hull_meV_per_atom": 25, "magnetic_order": "none"}, "notes_on_the_results": {"notes": ["The plasma frequency is 2.00 eV at 12° from a, 1.59 at 12° from the normal to the ab plane and 1.56 along b, with a root mean square of 1.73. On their own k-mesh, these sums have 0.88 states per eV and atom at the Fermi level.", "The resistivity times λ is 32.1 × 10⁻¹⁶ Ω m² at 9° from a, 45.7 at 9° from the normal to the ab plane and 47.8 along b, with a harmonic mean of 40.5."]}, "run_times": {"this_property": ["r²SCAN single point with band energies, 19 runs (16 atoms, 81 k-points): from 22 s (bands at 47 k-points) to 3.9 min (bands at 789 k-points) on 16 vCPUs, summing to 28 min.", "BoltzTraP2, band interpolation and Boltzmann transport, 5 runs (16 atoms, 11 bands): from 3 s (47 irreducible k-points) to 17 s (1,986 irreducible k-points) on 4 vCPUs (AMD EPYC), summing to 30 s.", "BoltzTraP2, band interpolation and Boltzmann transport (16 atoms, 11 bands, 5,518 irreducible k-points): 90 s on 32 vCPUs (AMD EPYC).", "Together these used 8.2 vCPU-hours."]}}